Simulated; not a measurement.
{"series": "X• + HF → X–F + H (X is the site's own atom), at the dangling bond that H102 leaves in a stack of HfO₂/SiO₂ on Si(001), and in stacks of the same bonding, by the channel's share of Ge", "what_changes": "the channel's share of Ge", "about": "These values are gathered from the members' own records, and the series may have further members that aren't given here. A pair of members is compared in the methods that have both. The methods disagree on it if two put it in opposite orders, each by more than any stated margin, and it's otherwise too close to tell if one is within that margin. Signs are counted likewise. A percentage is null where the mean size is within the margin. Agreement between methods doesn't show that they're right.", "quantities": [{"quantity": "the barrier from the start, in eV", "methods_and_checks": ["Plane-wave PAW DFT, with waves that fade out about a cutoff of 510 eV and end at 561, the one k-point (¼, ¼, ¼) and 0.01 eV of Gaussian smearing. A learned potential proposed each route, and r²SCAN and HSE06 each relaxed its ends and its elastic band, unless a member's note says otherwise. The other hybrids are single points on HSE06's path, and the other functionals on r²SCAN's. Each member has its own lowest route, so the partner atoms can differ, as well as what the series changes. A route has a start and an end. Each is this route's own local minimum, with the reactants or the products side by side, and their lowest form can lie well under it. A site alone was relaxed once from the clean stack's structure, with no search for lower forms. Against 10 measured activation energies of H₂'s reaction with dangling bonds and of the H's loss, with zero-point terms, HSE06 was 0.35 eV off on average (16% of their size). That missed our marks, but beat predicting no change between like cases. The others' mean misses were: HISS 0.36 eV (17%), r²SCAN 0.39 eV (18%). At the Si and Ge of a channel, its barriers counted from H₂ in the gas were on average 0.33 eV too low (21%), and its energies to free an H atom 0.48 eV too high (18%). Some of the measured barriers count from H₂ dissolved in the oxide, which could move that first error by 0.1 eV (6%) either way. Those are all in Si, SiGe, SiC or SiO₂, and no other material's, passivant's or step's energy was checked."], "members": [{"member": "0%: a dangling bond on Si, backed by two Si and one O, with Si", "note": "In HSE06 the molecule starts bonded to Hf140, 0.85 eV under the separated parts, so the barrier from the start includes freeing it from there. In HSE06 and r²SCAN the H that is given off ends bonded to Si84, and not as a free atom.", "HSE06": 1.83, "HISS": 2.03, "LC-ωPBE": 2.12, "r²SCAN": 1.73, "r²SCAN+rVV10": 1.71, "RPBE": 1.72}, {"member": "25%: a dangling bond on Si, backed by one Ge, one O and one Si, with Si₀.₇₅Ge₀.₂₅", "note": "In HSE06 and r²SCAN the H that is given off ends bonded to Si84, and not as a free atom. In HSE06 the program warned that an end may lie above its minimum, which would make the barrier from it too low. In r²SCAN another route's start, with the reactants placed otherwise, lies 0.78 eV under this one's, so the barrier from there is that much higher.", "HSE06": 1.0, "HISS": 1.18, "LC-ωPBE": 1.36, "r²SCAN": 0.95, "r²SCAN+rVV10": 0.94, "RPBE": 0.83}, {"member": "50%: a dangling bond on Si, backed by one Ge, one O and one Si, with Si₀.₅Ge₀.₅", "note": "In HSE06 and r²SCAN the H that is given off ends bonded to Ge84, and not as a free atom. In HSE06 the program warned that an end may lie above its minimum, which would make the barrier from it too low.", "HSE06": 1.03, "HISS": 1.22, "LC-ωPBE": 1.47, "r²SCAN": 1.0, "r²SCAN+rVV10": 0.98, "RPBE": 0.87}], "agreement": {"margin": 0.05, "all methods": {"on_each_member's_sign": {"agree": 3, "disagree": 0}, "on_each_pair's_order": {"agree": 2, "disagree": 0, "too_close_to_tell": 1}}, "HISS against HSE06": {"on_each_member's_sign": {"agree": 3, "disagree": 0}, "on_each_pair's_order": {"agree": 2, "disagree": 0, "too_close_to_tell": 1}, "mean_difference": 0.19, "mean_absolute_difference_as_percent_of_the_mean_size": 14.8, "mean_absolute_difference_in_changes_between_members_as_percent_of_their_mean_size": 2.4}, "LC-ωPBE against HSE06": {"on_each_member's_sign": {"agree": 3, "disagree": 0}, "on_each_pair's_order": {"agree": 2, "disagree": 0, "too_close_to_tell": 1}, "mean_difference": 0.363, "mean_absolute_difference_as_percent_of_the_mean_size": 28.2, "mean_absolute_difference_in_changes_between_members_as_percent_of_their_mean_size": 18.1}, "r²SCAN against HSE06": {"on_each_member's_sign": {"agree": 3, "disagree": 0}, "on_each_pair's_order": {"agree": 2, "disagree": 0, "too_close_to_tell": 1}, "mean_difference": -0.06, "mean_absolute_difference_as_percent_of_the_mean_size": 4.7, "mean_absolute_difference_in_changes_between_members_as_percent_of_their_mean_size": 8.4}, "r²SCAN+rVV10 against HSE06": {"on_each_member's_sign": {"agree": 3, "disagree": 0}, "on_each_pair's_order": {"agree": 2, "disagree": 0, "too_close_to_tell": 1}, "mean_difference": -0.0767, "mean_absolute_difference_as_percent_of_the_mean_size": 6.0, "mean_absolute_difference_in_changes_between_members_as_percent_of_their_mean_size": 8.4}, "RPBE against HSE06": {"on_each_member's_sign": {"agree": 3, "disagree": 0}, "on_each_pair's_order": {"agree": 2, "disagree": 0, "too_close_to_tell": 1}, "mean_difference": -0.147, "mean_absolute_difference_as_percent_of_the_mean_size": 11.4, "mean_absolute_difference_in_changes_between_members_as_percent_of_their_mean_size": 7.2}}}, {"quantity": "the reverse barrier, in eV", "methods_and_checks": ["Plane-wave PAW DFT, with waves that fade out about a cutoff of 510 eV and end at 561, the one k-point (¼, ¼, ¼) and 0.01 eV of Gaussian smearing. A learned potential proposed each route, and r²SCAN and HSE06 each relaxed its ends and its elastic band, unless a member's note says otherwise. The other hybrids are single points on HSE06's path, and the other functionals on r²SCAN's. Each member has its own lowest route, so the partner atoms can differ, as well as what the series changes. A route has a start and an end. Each is this route's own local minimum, with the reactants or the products side by side, and their lowest form can lie well under it. A site alone was relaxed once from the clean stack's structure, with no search for lower forms. Against 10 measured activation energies of H₂'s reaction with dangling bonds and of the H's loss, with zero-point terms, HSE06 was 0.35 eV off on average (16% of their size). That missed our marks, but beat predicting no change between like cases. The others' mean misses were: HISS 0.36 eV (17%), r²SCAN 0.39 eV (18%). At the Si and Ge of a channel, its barriers counted from H₂ in the gas were on average 0.33 eV too low (21%), and its energies to free an H atom 0.48 eV too high (18%). Some of the measured barriers count from H₂ dissolved in the oxide, which could move that first error by 0.1 eV (6%) either way. Those are all in Si, SiGe, SiC or SiO₂, and no other material's, passivant's or step's energy was checked."], "members": [{"member": "0%: a dangling bond on Si, backed by two Si and one O, with Si", "note": "In HSE06 the molecule starts bonded to Hf140, 0.85 eV under the separated parts, so the barrier from the start includes freeing it from there. In HSE06 and r²SCAN the H that is given off ends bonded to Si84, and not as a free atom.", "HSE06": 1.67, "HISS": 1.87, "LC-ωPBE": 1.96, "r²SCAN": 1.72, "r²SCAN+rVV10": 1.69, "RPBE": 1.43}, {"member": "25%: a dangling bond on Si, backed by one Ge, one O and one Si, with Si₀.₇₅Ge₀.₂₅", "note": "In HSE06 and r²SCAN the H that is given off ends bonded to Si84, and not as a free atom. In HSE06 the program warned that an end may lie above its minimum, which would make the barrier from it too low. In r²SCAN another route's start, with the reactants placed otherwise, lies 0.78 eV under this one's, so the barrier from there is that much higher.", "HSE06": 1.8, "HISS": 2.01, "LC-ωPBE": 2.17, "r²SCAN": 1.86, "r²SCAN+rVV10": 1.83, "RPBE": 1.54}, {"member": "50%: a dangling bond on Si, backed by one Ge, one O and one Si, with Si₀.₅Ge₀.₅", "note": "In HSE06 and r²SCAN the H that is given off ends bonded to Ge84, and not as a free atom. In HSE06 the program warned that an end may lie above its minimum, which would make the barrier from it too low.", "HSE06": 1.66, "HISS": 1.9, "LC-ωPBE": 2.15, "r²SCAN": 1.73, "r²SCAN+rVV10": 1.7}], "agreement": {"margin": 0.05, "all methods": {"on_each_member's_sign": {"agree": 3, "disagree": 0}, "on_each_pair's_order": {"agree": 1, "disagree": 0, "too_close_to_tell": 2}}, "HISS against HSE06": {"on_each_member's_sign": {"agree": 3, "disagree": 0}, "on_each_pair's_order": {"agree": 2, "disagree": 0, "too_close_to_tell": 1}, "mean_difference": 0.217, "mean_absolute_difference_as_percent_of_the_mean_size": 12.7, "mean_absolute_difference_in_changes_between_members_as_percent_of_their_mean_size": 28.6}, "LC-ωPBE against HSE06": {"on_each_member's_sign": {"agree": 3, "disagree": 0}, "on_each_pair's_order": {"agree": 1, "disagree": 0, "too_close_to_tell": 2}, "mean_difference": 0.383, "mean_absolute_difference_as_percent_of_the_mean_size": 22.4, "mean_absolute_difference_in_changes_between_members_as_percent_of_their_mean_size": 142.9}, "r²SCAN against HSE06": {"on_each_member's_sign": {"agree": 3, "disagree": 0}, "on_each_pair's_order": {"agree": 2, "disagree": 0, "too_close_to_tell": 1}, "mean_difference": 0.06, "mean_absolute_difference_as_percent_of_the_mean_size": 3.5, "mean_absolute_difference_in_changes_between_members_as_percent_of_their_mean_size": 14.3}, "r²SCAN+rVV10 against HSE06": {"on_each_member's_sign": {"agree": 3, "disagree": 0}, "on_each_pair's_order": {"agree": 2, "disagree": 0, "too_close_to_tell": 1}, "mean_difference": 0.03, "mean_absolute_difference_as_percent_of_the_mean_size": 1.8, "mean_absolute_difference_in_changes_between_members_as_percent_of_their_mean_size": 14.3}, "RPBE against HSE06": {"on_each_member's_sign": {"agree": 2, "disagree": 0}, "on_each_pair's_order": {"agree": 1, "disagree": 0}, "mean_difference": -0.25, "mean_absolute_difference_as_percent_of_the_mean_size": 14.4, "mean_absolute_difference_in_changes_between_members_as_percent_of_their_mean_size": 15.4}}}, {"quantity": "the reaction energy, in eV", "methods_and_checks": ["Plane-wave PAW DFT, with waves that fade out about a cutoff of 510 eV and end at 561, the one k-point (¼, ¼, ¼) and 0.01 eV of Gaussian smearing. A learned potential proposed each route, and r²SCAN and HSE06 each relaxed its ends and its elastic band, unless a member's note says otherwise. The other hybrids are single points on HSE06's path, and the other functionals on r²SCAN's. Each member has its own lowest route, so the partner atoms can differ, as well as what the series changes. A route has a start and an end. Each is this route's own local minimum, with the reactants or the products side by side, and their lowest form can lie well under it. A site alone was relaxed once from the clean stack's structure, with no search for lower forms. Against 10 measured activation energies of H₂'s reaction with dangling bonds and of the H's loss, with zero-point terms, HSE06 was 0.35 eV off on average (16% of their size). That missed our marks, but beat predicting no change between like cases. The others' mean misses were: HISS 0.36 eV (17%), r²SCAN 0.39 eV (18%). At the Si and Ge of a channel, its barriers counted from H₂ in the gas were on average 0.33 eV too low (21%), and its energies to free an H atom 0.48 eV too high (18%). Some of the measured barriers count from H₂ dissolved in the oxide, which could move that first error by 0.1 eV (6%) either way. Those are all in Si, SiGe, SiC or SiO₂, and no other material's, passivant's or step's energy was checked."], "members": [{"member": "0%: a dangling bond on Si, backed by two Si and one O, with Si", "note": "In HSE06 the molecule starts bonded to Hf140, 0.85 eV under the separated parts, so the barrier from the start includes freeing it from there. In HSE06 and r²SCAN the H that is given off ends bonded to Si84, and not as a free atom.", "HSE06": 0.15, "HISS": 0.16, "LC-ωPBE": 0.17, "r²SCAN": 0.01, "r²SCAN+rVV10": 0.02, "RPBE": 0.3}, {"member": "25%: a dangling bond on Si, backed by one Ge, one O and one Si, with Si₀.₇₅Ge₀.₂₅", "note": "In HSE06 and r²SCAN the H that is given off ends bonded to Si84, and not as a free atom. In HSE06 the program warned that an end may lie above its minimum, which would make the barrier from it too low. In r²SCAN another route's start, with the reactants placed otherwise, lies 0.78 eV under this one's, so the barrier from there is that much higher.", "HSE06": -0.8, "HISS": -0.84, "LC-ωPBE": -0.81, "r²SCAN": -0.91, "r²SCAN+rVV10": -0.89, "RPBE": -0.71}, {"member": "50%: a dangling bond on Si, backed by one Ge, one O and one Si, with Si₀.₅Ge₀.₅", "note": "In HSE06 and r²SCAN the H that is given off ends bonded to Ge84, and not as a free atom. In HSE06 the program warned that an end may lie above its minimum, which would make the barrier from it too low.", "HSE06": -0.63, "HISS": -0.68, "LC-ωPBE": -0.68, "r²SCAN": -0.73, "r²SCAN+rVV10": -0.72}], "agreement": {"margin": 0.05, "all methods": {"on_each_member's_sign": {"agree": 2, "disagree": 0, "too_close_to_tell": 1}, "on_each_pair's_order": {"agree": 3, "disagree": 0}}, "HISS against HSE06": {"on_each_member's_sign": {"agree": 3, "disagree": 0}, "on_each_pair's_order": {"agree": 3, "disagree": 0}, "mean_difference": -0.0267, "mean_absolute_difference_as_percent_of_the_mean_size": 6.3, "mean_absolute_difference_in_changes_between_members_as_percent_of_their_mean_size": 6.3}, "LC-ωPBE against HSE06": {"on_each_member's_sign": {"agree": 3, "disagree": 0}, "on_each_pair's_order": {"agree": 3, "disagree": 0}, "mean_difference": -0.0133, "mean_absolute_difference_as_percent_of_the_mean_size": 5.1, "mean_absolute_difference_in_changes_between_members_as_percent_of_their_mean_size": 7.4}, "r²SCAN against HSE06": {"on_each_member's_sign": {"agree": 2, "disagree": 0, "too_close_to_tell": 1}, "on_each_pair's_order": {"agree": 3, "disagree": 0}, "mean_difference": -0.117, "mean_absolute_difference_as_percent_of_the_mean_size": 22.2, "mean_absolute_difference_in_changes_between_members_as_percent_of_their_mean_size": 4.2}, "r²SCAN+rVV10 against HSE06": {"on_each_member's_sign": {"agree": 2, "disagree": 0, "too_close_to_tell": 1}, "on_each_pair's_order": {"agree": 3, "disagree": 0}, "mean_difference": -0.103, "mean_absolute_difference_as_percent_of_the_mean_size": 19.6, "mean_absolute_difference_in_changes_between_members_as_percent_of_their_mean_size": 4.2}, "RPBE against HSE06": {"on_each_member's_sign": {"agree": 2, "disagree": 0}, "on_each_pair's_order": {"agree": 1, "disagree": 0}, "mean_difference": 0.12, "mean_absolute_difference_as_percent_of_the_mean_size": 25.3, "mean_absolute_difference_in_changes_between_members_as_percent_of_their_mean_size": 6.3}}}, {"quantity": "the top's height over the separated reactants, with the site neutral, any molecule in the gas and any carrier at the band edge of the material that each member names, in eV", "methods_and_checks": ["Plane-wave PAW DFT, with waves that fade out about a cutoff of 510 eV and end at 561, the one k-point (¼, ¼, ¼) and 0.01 eV of Gaussian smearing. A learned potential proposed each route, and r²SCAN and HSE06 each relaxed its ends and its elastic band, unless a member's note says otherwise. The other hybrids are single points on HSE06's path, and the other functionals on r²SCAN's. Each member has its own lowest route, so the partner atoms can differ, as well as what the series changes. A route has a start and an end. Each is this route's own local minimum, with the reactants or the products side by side, and their lowest form can lie well under it. A site alone was relaxed once from the clean stack's structure, with no search for lower forms. Against 10 measured activation energies of H₂'s reaction with dangling bonds and of the H's loss, with zero-point terms, HSE06 was 0.35 eV off on average (16% of their size). That missed our marks, but beat predicting no change between like cases. The others' mean misses were: HISS 0.36 eV (17%), r²SCAN 0.39 eV (18%). At the Si and Ge of a channel, its barriers counted from H₂ in the gas were on average 0.33 eV too low (21%), and its energies to free an H atom 0.48 eV too high (18%). Some of the measured barriers count from H₂ dissolved in the oxide, which could move that first error by 0.1 eV (6%) either way. Those are all in Si, SiGe, SiC or SiO₂, and no other material's, passivant's or step's energy was checked."], "members": [{"member": "0%: a dangling bond on Si, backed by two Si and one O, with Si", "note": "In HSE06 the molecule starts bonded to Hf140, 0.85 eV under the separated parts, so the barrier from the start includes freeing it from there. In HSE06 and r²SCAN the H that is given off ends bonded to Si84, and not as a free atom.", "HSE06": 0.98, "HISS": 1.13, "LC-ωPBE": 1.29, "r²SCAN": 0.72, "r²SCAN+rVV10": 0.56, "RPBE": 1.11}, {"member": "25%: a dangling bond on Si, backed by one Ge, one O and one Si, with Si₀.₇₅Ge₀.₂₅", "note": "In HSE06 and r²SCAN the H that is given off ends bonded to Si84, and not as a free atom. In HSE06 the program warned that an end may lie above its minimum, which would make the barrier from it too low. In r²SCAN another route's start, with the reactants placed otherwise, lies 0.78 eV under this one's, so the barrier from there is that much higher.", "HSE06": 0.98, "HISS": 1.12, "LC-ωPBE": 1.33, "r²SCAN": 0.74, "r²SCAN+rVV10": 0.57, "RPBE": 1.12}, {"member": "50%: a dangling bond on Si, backed by one Ge, one O and one Si, with Si₀.₅Ge₀.₅", "note": "In HSE06 and r²SCAN the H that is given off ends bonded to Ge84, and not as a free atom. In HSE06 the program warned that an end may lie above its minimum, which would make the barrier from it too low.", "HSE06": 1.01, "HISS": 1.17, "LC-ωPBE": 1.45, "r²SCAN": 0.79, "r²SCAN+rVV10": 0.62, "RPBE": 1.14}], "agreement": {"margin": 0.05, "all methods": {"on_each_member's_sign": {"agree": 3, "disagree": 0}, "on_each_pair's_order": {"agree": 0, "disagree": 0, "too_close_to_tell": 3}}, "HISS against HSE06": {"on_each_member's_sign": {"agree": 3, "disagree": 0}, "on_each_pair's_order": {"agree": 0, "disagree": 0, "too_close_to_tell": 3}, "mean_difference": 0.15, "mean_absolute_difference_as_percent_of_the_mean_size": 15.2, "mean_absolute_difference_in_changes_between_members_as_percent_of_their_mean_size": null}, "LC-ωPBE against HSE06": {"on_each_member's_sign": {"agree": 3, "disagree": 0}, "on_each_pair's_order": {"agree": 0, "disagree": 0, "too_close_to_tell": 3}, "mean_difference": 0.367, "mean_absolute_difference_as_percent_of_the_mean_size": 37.0, "mean_absolute_difference_in_changes_between_members_as_percent_of_their_mean_size": null}, "r²SCAN against HSE06": {"on_each_member's_sign": {"agree": 3, "disagree": 0}, "on_each_pair's_order": {"agree": 0, "disagree": 0, "too_close_to_tell": 3}, "mean_difference": -0.24, "mean_absolute_difference_as_percent_of_the_mean_size": 24.2, "mean_absolute_difference_in_changes_between_members_as_percent_of_their_mean_size": null}, "r²SCAN+rVV10 against HSE06": {"on_each_member's_sign": {"agree": 3, "disagree": 0}, "on_each_pair's_order": {"agree": 0, "disagree": 0, "too_close_to_tell": 3}, "mean_difference": -0.407, "mean_absolute_difference_as_percent_of_the_mean_size": 41.1, "mean_absolute_difference_in_changes_between_members_as_percent_of_their_mean_size": null}, "RPBE against HSE06": {"on_each_member's_sign": {"agree": 3, "disagree": 0}, "on_each_pair's_order": {"agree": 0, "disagree": 0, "too_close_to_tell": 3}, "mean_difference": 0.133, "mean_absolute_difference_as_percent_of_the_mean_size": 13.5, "mean_absolute_difference_in_changes_between_members_as_percent_of_their_mean_size": null}}}, {"quantity": "the reaction energy between the separated reactants and products, in eV", "methods_and_checks": ["Plane-wave PAW DFT, with waves that fade out about a cutoff of 510 eV and end at 561, the one k-point (¼, ¼, ¼) and 0.01 eV of Gaussian smearing. A learned potential proposed each route, and r²SCAN and HSE06 each relaxed its ends and its elastic band, unless a member's note says otherwise. The other hybrids are single points on HSE06's path, and the other functionals on r²SCAN's. Each member has its own lowest route, so the partner atoms can differ, as well as what the series changes. A route has a start and an end. Each is this route's own local minimum, with the reactants or the products side by side, and their lowest form can lie well under it. A site alone was relaxed once from the clean stack's structure, with no search for lower forms. Against 10 measured activation energies of H₂'s reaction with dangling bonds and of the H's loss, with zero-point terms, HSE06 was 0.35 eV off on average (16% of their size). That missed our marks, but beat predicting no change between like cases. The others' mean misses were: HISS 0.36 eV (17%), r²SCAN 0.39 eV (18%). At the Si and Ge of a channel, its barriers counted from H₂ in the gas were on average 0.33 eV too low (21%), and its energies to free an H atom 0.48 eV too high (18%). Some of the measured barriers count from H₂ dissolved in the oxide, which could move that first error by 0.1 eV (6%) either way. Those are all in Si, SiGe, SiC or SiO₂, and no other material's, passivant's or step's energy was checked."], "members": [{"member": "0%: a dangling bond on Si, backed by two Si and one O, with Si", "note": "In HSE06 the molecule starts bonded to Hf140, 0.85 eV under the separated parts, so the barrier from the start includes freeing it from there. In HSE06 and r²SCAN the H that is given off ends bonded to Si84, and not as a free atom.", "HSE06": -0.02, "HISS": -0.14, "LC-ωPBE": -0.19, "r²SCAN": -0.13, "r²SCAN+rVV10": -0.21, "RPBE": 0.29}, {"member": "25%: a dangling bond on Si, backed by one Ge, one O and one Si, with Si₀.₇₅Ge₀.₂₅", "note": "In HSE06 and r²SCAN the H that is given off ends bonded to Si84, and not as a free atom. In HSE06 the program warned that an end may lie above its minimum, which would make the barrier from it too low. In r²SCAN another route's start, with the reactants placed otherwise, lies 0.78 eV under this one's, so the barrier from there is that much higher.", "HSE06": -0.01, "HISS": -0.14, "LC-ωPBE": -0.2, "r²SCAN": -0.13, "r²SCAN+rVV10": -0.21, "RPBE": 0.32}, {"member": "50%: a dangling bond on Si, backed by one Ge, one O and one Si, with Si₀.₅Ge₀.₅", "note": "In HSE06 and r²SCAN the H that is given off ends bonded to Ge84, and not as a free atom. In HSE06 the program warned that an end may lie above its minimum, which would make the barrier from it too low.", "HSE06": -0.03, "HISS": -0.16, "LC-ωPBE": -0.22, "r²SCAN": -0.14, "r²SCAN+rVV10": -0.23, "RPBE": 0.3}], "agreement": {"margin": 0.05, "all methods": {"on_each_member's_sign": {"agree": 0, "disagree": 3}, "on_each_pair's_order": {"agree": 0, "disagree": 0, "too_close_to_tell": 3}}, "HISS against HSE06": {"on_each_member's_sign": {"agree": 0, "disagree": 0, "too_close_to_tell": 3}, "on_each_pair's_order": {"agree": 0, "disagree": 0, "too_close_to_tell": 3}, "mean_difference": -0.127, "mean_absolute_difference_as_percent_of_the_mean_size": null, "mean_absolute_difference_in_changes_between_members_as_percent_of_their_mean_size": null}, "LC-ωPBE against HSE06": {"on_each_member's_sign": {"agree": 0, "disagree": 0, "too_close_to_tell": 3}, "on_each_pair's_order": {"agree": 0, "disagree": 0, "too_close_to_tell": 3}, "mean_difference": -0.183, "mean_absolute_difference_as_percent_of_the_mean_size": null, "mean_absolute_difference_in_changes_between_members_as_percent_of_their_mean_size": null}, "r²SCAN against HSE06": {"on_each_member's_sign": {"agree": 0, "disagree": 0, "too_close_to_tell": 3}, "on_each_pair's_order": {"agree": 0, "disagree": 0, "too_close_to_tell": 3}, "mean_difference": -0.113, "mean_absolute_difference_as_percent_of_the_mean_size": null, "mean_absolute_difference_in_changes_between_members_as_percent_of_their_mean_size": null}, "r²SCAN+rVV10 against HSE06": {"on_each_member's_sign": {"agree": 0, "disagree": 0, "too_close_to_tell": 3}, "on_each_pair's_order": {"agree": 0, "disagree": 0, "too_close_to_tell": 3}, "mean_difference": -0.197, "mean_absolute_difference_as_percent_of_the_mean_size": null, "mean_absolute_difference_in_changes_between_members_as_percent_of_their_mean_size": null}, "RPBE against HSE06": {"on_each_member's_sign": {"agree": 0, "disagree": 0, "too_close_to_tell": 3}, "on_each_pair's_order": {"agree": 0, "disagree": 0, "too_close_to_tell": 3}, "mean_difference": 0.323, "mean_absolute_difference_as_percent_of_the_mean_size": null, "mean_absolute_difference_in_changes_between_members_as_percent_of_their_mean_size": null}}}]}